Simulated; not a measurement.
{"formula": "BaMg5Ge2", "space_group": "Immm", "property": "relaxed structure and formation energy", "method": {"name": "r²SCAN", "program": "dft", "known_error": "On alloys and other crystals with few anions or none in our tests, it missed measured formation enthalpies by 0.05 eV per atom and volumes by 1.5% on average. Its competing phases and elements may have used any of our builds. Put on one zero, their energies agreed within 0.13 meV per atom in nine of ten, but about one magnetic run in fifty ended in another state."}, "notes": ["A learned potential took the relaxation's first steps, and DFT finished it. No distortion of lower symmetry was looked for, except any that an order of spins or orbitals brings, so the crystal may be unstable against one.", "The hull is built from a list of measured and predicted phases of these elements, in the same method. Most of those were relaxed by a learned potential and then loosely by DFT, which in a few left the potential's cell as it was.", "The states at the Fermi level are averaged over about 0.1 eV.", "A label such as Mg1 counts that element's sites, in the structure's order.", "The formation energy is relative to bcc Ba, hcp Mg and diamond Ge.", "Our list of phases has no other structure of this formula, so none was compared."], "structure": {"cell": {"a": 4.401, "b": 8.099, "c": 10.891}, "sites": [["Ba", "2a", 0, 0, 0], ["Mg", "2d", 0.5, 0, 0.5], ["Mg", "8l", 0, 0.1838, 0.3488], ["Ge", "4j", 0.5, 0, 0.2485]], "relaxed_in": "r²SCAN", "before_relaxation": {"source": "a calculated one from the Alexandria database", "space_group": "Immm", "cell": {"a": 4.43, "b": 8.165, "c": 10.897}, "sites": [["Ba", "2a", 0, 0, 0], ["Mg", "2d", 0.5, 0, 0.5], ["Mg", "8l", 0, 0.1841, 0.3498], ["Ge", "4j", 0.5, 0, 0.2478]]}}, "values": {"formation_energy_eV_per_atom": -0.354, "energy_above_hull_meV_per_atom": 27, "cohesive_energy_eV_per_atom": 2.65, "band_gap_eV": 0.0, "states_at_fermi_level_per_eV_per_atom": 0.23, "unenhanced_sommerfeld_coefficient_mJ_per_K2_per_mol_of_atoms": 0.53, "density_g_per_cm3": 3.46, "volume_Å3_per_atom": 24.26, "magnetic_order": "none", "dimensions_of_bonding": 3, "is_polar": false, "nearest_neighbours_Å": {"Mg–Ge": 2.74, "Ba–Ge": 3.49}, "neighbours": {"Ba": "4 Ge at 3.49 Å and 14 Mg (8 at 3.76, 2 at 4.05 and 4 at 4.08 Å)", "Mg1": "2 Ge at 2.74 Å (180° apart), 8 Mg at 3.13 Å and 2 Ba at 4.05 Å", "Mg2": "3 Ge (1 at 2.77 and 2 at 2.87 Å), 6 Mg at 2.98 to 3.29 Å and 2 Ba at 3.76 Å", "Ge": "7 Mg (1 at 2.74, 2 at 2.77 and 4 at 2.87 Å) and 2 Ba at 3.49 Å"}, "lowest_mixture_of_other_formulas": [{"formula": "Ba5Mg19Ge12", "space_group": "P-62m", "share_of_atoms": 0.643, "formation_energy_eV_per_atom": -0.485, "structure_is_by_analogy": true}, {"formula": "Mg", "share_of_atoms": 0.25}, {"formula": "BaMgGe", "space_group": "P4/nmm", "share_of_atoms": 0.107, "formation_energy_eV_per_atom": -0.643, "structure_is_from": "the Materials Project"}], "energy_above_that_mixture_meV_per_atom": 27}, "notes_on_the_results": {"notes": ["The relaxed crystal is itself among the listed phases, one from Alexandria.", "No moments survive from a start with parallel spins.", "It has no gap, as the valence and conduction bands overlap, by at least 0.38 eV."]}, "run_times": {"relaxation_and_ground_state": ["The learned potential PET-MAD, first guess at the structure, which DFT may not use (8 atoms): 14 s on 4 vCPUs (AMD EPYC).", "r²SCAN single point, 4 runs (8 atoms): from 7 s (192 k-points, light settings) to 20 s (540 k-points) on 4 vCPUs (AMD EPYC), summing to 50 s.", "r²SCAN relaxation (8 atoms, 288 k-points, 4 steps): 9 s on 16 vCPUs (AMD EPYC).", "r²SCAN single point with band energies, 2 runs (8 atoms, 288 k-points): 12 s (bands at 193 k-points) and 18 s (bands at 647 k-points) on 16 vCPUs (AMD EPYC).", "r²SCAN single point with band energies, 2 runs (8 atoms, 288 k-points): 10 s (bands at 17 k-points) and 14 s (bands at 10 k-points) on 4 vCPUs (AMD EPYC).", "Together these used 16 vCPU-minutes."]}}